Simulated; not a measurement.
{"formula": "PbS", "space_group": "Pm-3m", "property": "Seebeck coefficient against doping and temperature", "of": {"carriers": "electrons"}, "method": {"name": "Boltzmann equation at a constant relaxation time, on r²SCAN's bands with spin–orbit coupling", "program": "The DFT code and BoltzTraP2 26.3.1", "known_error": "In our tests on six undoped semimetals at 300 K, it had the wrong sign in four, and missed the measured coefficients by 9 to 177 μV/K. In later tests with the DFT code on ScAs and WSi₂, whose bands overlap by over 1 eV, it had the right signs, and missed their small coefficients by up to 7 μV/K. Our only test on a doped crystal whose bands overlap by over 0.1 eV in r²SCAN was Cu₃SbSe₄, which is really a semiconductor, and there it missed measured coefficients by up to 340 μV/K."}, "notes": ["BoltzTraP2 interpolated the bands from 724 k-points that symmetry leaves distinct, and misses further points near the edges by about 9 meV.", "Each mass is that of one parabolic band with as many electrons and the same conductivity or Seebeck coefficient. Those are of the electrons alone, and count the undoped crystal's own among them.", "While one sign of carrier conducts, the coefficient depends on how the relaxation time changes with energy, and not on its length. The second set of values has scattering in proportion to the density of states, which in doped crystals missed measurements by more, nearly always falling short, and sometimes had the wrong sign. Among undoped semimetals it had the measured sign in CoSi, NbP, NbAs, TaAs and ScAs, but on r²SCAN's bands not in Fe₂VAl.", "Doping only moves the Fermi level in the static crystal's bands, which is crude at 10²¹ per cm³. Phonon drag and polarons are left out, and whether the crystal can be so doped or so heated isn't calculated."], "caution": "Some of these results are doubtful; see the notes after them.", "values": {"net_doping_per_cm3": [1e+18, 1e+19, 1e+20, 1e+21], "seebeck_coefficient_microvolt_per_K": {"300 K": [45, 45, 45, 16], "600 K": [70, 70, 68, 24], "900 K": [81, 81, 79, 31]}, "seebeck_coefficient_with_scattering_by_density_of_states_microvolt_per_K": {"300 K": [-12, -13, -18, -77], "600 K": [-69, -69, -73, -63], "900 K": [-76, -76, -77, -53]}, "conductivity_over_relaxation_time_1e18_per_ohm_m_s": {"300 K": [130, 130, 130, 85], "600 K": [140, 140, 130, 95], "900 K": [140, 140, 140, 110]}, "undoped_seebeck_coefficient_microvolt_per_K": {"300 K": 45, "600 K": 70, "900 K": 81}, "undoped_seebeck_coefficient_with_scattering_by_density_of_states_microvolt_per_K": {"300 K": -12, "600 K": -69, "900 K": -76}, "undoped_conductivity_over_relaxation_time_1e18_per_ohm_m_s": {"300 K": 130, "600 K": 140, "900 K": 140}, "undoped_carriers_of_each_sign_per_cm3": {"300 K": 9.4e+20, "600 K": 9.8e+20, "900 K": 1e+21}, "fermi_level_above_the_conduction_band_bottom_eV": {"300 K": [1.27, 1.27, 1.28, 1.37], "600 K": [1.29, 1.29, 1.3, 1.41], "900 K": [1.32, 1.32, 1.33, 1.44]}, "conductivity_mass_in_electron_masses": {"300 K": [0.39, 0.4, 0.4, 0.42], "600 K": [0.4, 0.4, 0.4, 0.42], "900 K": [0.41, 0.41, 0.41, 0.42]}, "seebeck_mass_in_electron_masses": {"300 K": [0.21, 0.21, 0.22, 0.3], "600 K": [0.34, 0.34, 0.35, 0.38], "900 K": [0.36, 0.36, 0.36, 0.41]}, "overlap_of_these_bands_eV": 1.39}, "structure": {"cell": {"a": 3.637}, "sites": [["Pb", "1a", 0, 0, 0], ["S", "1b", 0.5, 0.5, 0.5]], "relaxed_in": "r²SCAN", "starting_structure": "a calculated one from the Materials Project"}, "ground_state": {"method": "r²SCAN", "program": "dft", "energy_above_hull_meV_per_atom": 265, "magnetic_order": "none"}, "notes_on_the_results": {"notes": ["The undoped crystal's own electrons and holes change the coefficient by 10 μV/K or more up to 10²¹ per cm³ at 300 K, up to 10²¹ at 600 K and up to 10²¹ at 900 K, and the second set's often at heavier doping and lower temperature too. Those values, of which some even have their sign reversed, hang on the overlap, and on giving electrons and holes the same relaxation time. r²SCAN can close a real gap. HSE06 gives these bands no gap.", "The bands have an overlap of 1.39 eV, against an overlap of 0.31 eV without spin–orbit coupling. A narrow gap or an overlap can change much with the method, and these results with it.", "Within 0.3 eV of their bottom, the conduction bands have minima at R (one valley). Valleys with a barrier of under 15 meV between them count as one.", "If the real crystal has a gap, even HSE06 may leave it too narrow or closed, since the structure was relaxed without one, which can move the bonds that set it.", "The undoped values hang on the overlap, and the coefficient above all on the assumption that electrons and holes have the same relaxation time. At 300, 600 and 900 K the two sets disagree even in its sign, so the bands alone don't settle it.", "No doping that was calculated gives the coefficient the carriers' own sign, so they have no power factor.", "The remaining notes are on the crystal's structure and ground state.", "The crystal lies 265 meV per atom above another structure of this formula, a measured one (COD 9013402) in space group Fm-3m.", "Spin–orbit coupling takes the ground state's density of states at the Fermi level from 0.18 to 0.35 per eV per atom."]}, "run_times": {"this_property": ["r²SCAN+SOC single point with band energies, 4 runs (2 atoms, 11×11×11 k-mesh): from 7 s (bands at 40 k-points) to 13 s (bands at 269 k-points) on 4 vCPUs (AMD EPYC), summing to 43 s.", "BoltzTraP2, band interpolation and Boltzmann transport (2 atoms, 6 bands, 724 irreducible k-points): 40 s on 4 vCPUs (AMD EPYC).", "BoltzTraP2, band interpolation and search for valleys (2 atoms, 6 bands, 724 irreducible k-points): 33 s on 4 vCPUs (AMD EPYC).", "Together these used 7.7 vCPU-minutes."]}}